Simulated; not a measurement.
{"conductor": "Rh (fcc)", "boundary": "Σ37 (750)[001] symmetric tilt boundary", "disorientation_deg": 18.9, "series": ["The resistance of grain boundaries in Rh (fcc): symmetric tilt about [001]", "The resistance of the Σ37 (750)[001] symmetric tilt boundary in cubic conductors"], "method": "Landauer transmission at zero bias between two semi-infinite perfect crystals, from plane-wave PAW DFT in our DFT code, in r²SCAN, PBEsol and LAK (the meta-GGA of Lebeda, Aschebrock and Kümmel), all on one structure. The junction's potential comes from a slab of 224 atoms, with about 15 Å or more of each crystal, k-points that span 38 Å or more, a Gaussian smearing of 0.1 eV and no search for lower electronic states. Each crystal's potential comes from a bulk run of its own. The plane waves fade out smoothly around 450 eV in r²SCAN, 360 eV in PBEsol and 570 eV in LAK. The conductance per area, G, is averaged over the electrons' energies at 300 K, with the atoms at rest, and is summed over 272 inequivalent k-points in r²SCAN, which the program refined. With G₁ and G₂ the perfect crystals' ballistic conductances, the specific resistance is 1/G − (1/G₁ + 1/G₂)/2, a formula that takes the arriving electrons' directions to be randomised. 1 fΩ m² is 10⁻¹⁵ Ω m². In r²SCAN, PBEsol and LAK we left out the program's second self-consistent run, at 300 K and on refined k-points.", "structure_found_by": "The clean boundary is flat, ordered and at 0 K. 3,083 trials on interatomic potentials, ranked by the learned potential PET-MAD, proposed its forms. r²SCAN relaxed the best in a periodic bicrystal, whose boundaries are about 13 Å apart, and this is the lowest that ended soundly, or the simplest that ties with it. It was then set between two perfect crystals at r²SCAN's lattice, which were held at the offset of that bicrystal's grains, and r²SCAN relaxed the 20 Å between them again, in a slab with about 7 Å or more of each.", "tests": "On 15 ordered grain boundaries in 11 conductors, 25 Å of each crystal in the slab changed the resistance by at most 0.5%. Relaxing a region about 10 Å thicker around each of those boundaries changed its resistance by at most 2%. As a second code, SIESTA with TBtrans repeated 200 of our smaller ordered boundaries in PBEsol, on the same structures and by the same formula. Of those, 95 had a guest, and 183 were drawn at random. It gave no result on 2 more. Our DFT code's whole resistance differed from SIESTA's by a median 1.3%, and by at most 20%.", "lab_check": "This method missed its lab check. As a share of what measured polycrystals show for each boundary crossed, which is itself uncertain by up to twofold, the median resistance of clean coincidence boundaries was about 90% in Al, 20% in Cu and 20% in Ni. Against less certain measurements it was about 50% in Au and 80% in Mo. Aluminium's coherent twin resisted 9 times as much as in its one measurement, in each of two programs. Earlier studies by this method missed too, as real boundaries in bulk metals resisted more than the calculated ones.", "doubts": ["Some of these results are doubtful; see the notes after them."], "results": {"r²SCAN": {"specific_resistance_fOhm_m2": 0.238, "conductance_per_fOhm_m2": 1.505, "perfect_crystal's_ballistic_conductance_per_fOhm_m2": 2.34, "percent_of_channels_reflected": 35.8, "program's_estimate_of_the_k_sum's_error_in_the_conductance_percent": 0.7}, "PBEsol": {"specific_resistance_fOhm_m2": 0.243, "conductance_per_fOhm_m2": 1.486, "perfect_crystal's_ballistic_conductance_per_fOhm_m2": 2.32, "percent_of_channels_reflected": 36.1, "program's_estimate_of_the_k_sum's_error_in_the_conductance_percent": 0.9}, "LAK": {"specific_resistance_fOhm_m2": 0.233, "conductance_per_fOhm_m2": 1.524, "perfect_crystal's_ballistic_conductance_per_fOhm_m2": 2.36, "percent_of_channels_reflected": 35.4, "program's_estimate_of_the_k_sum's_error_in_the_conductance_percent": 0.6}}, "range_across_methods_as_percent_of_their_mean": 4.4, "resistivity_that_one_such_boundary_across_a_line_every_10_nm_would_add_uOhm_cm": {"r²SCAN": 2.38, "PBEsol": 2.43, "LAK": 2.33}, "copper_calculated_likewise": {"boundary": "Σ37 (750)[001] symmetric tilt boundary", "specific_resistance_fOhm_m2": {"r²SCAN": 0.0943, "PBEsol": 0.0932, "LAK": 0.0964}, "this_boundary's_over_that": {"r²SCAN": 2.5, "PBEsol": 2.6, "LAK": 2.4}}, "the_boundary": {"about": "In r²SCAN, for the clean boundary in the periodic bicrystal. A bond joins atoms within 3.24 Å. An atom is disturbed if its neighbours lie, as a root mean square, over a tenth of the shortest bond from their places in either grain.", "lattice_constants_A": [3.801, 3.801, 3.801], "energy_J_m2": 1.502, "excess_volume_A3_per_A2": 0.3, "repeat's_area_A2": 62.1, "the_boundary's_plane_is": "a glide plane", "disturbed_atoms_per_nm2": 25.8, "net_bonds_missing_per_nm2": 9.7, "shortest_distances_A": {"bicrystal": {"Rh–Rh": 2.39}, "bulk": {"Rh–Rh": 2.69}}}, "its_electrons": {"method": "r²SCAN", "percent_reflected_at_0.15_eV_below_the_Fermi_level_at_it_and_0.15_eV_above": [36, 36, 36], "least_and_most_Bader_charge_e": {"between_the_crystals": {"Rh": [-0.02, 0.01]}, "in_the_lower_crystal": {"Rh": 0.0}}}, "structure": {"repeat_in_the_plane_A": [[3.8006, 0.0, 0.0], [0.0, 16.3471, 0.0]], "lower_crystal": {"fills_the_heights_below_A": 3.462, "vectors_A": [[-3.8006, 0.0, 0.0], [0.0, -16.3471, 0.0], [1.9003, -6.8481, 0.2209]], "atoms_A": [["Rh", 1.9, 4.087, 6.665]]}, "atoms_between_A": [["Rh", 1.9, 1.879, 3.566], ["Rh", 0.0, 11.384, 3.776], ["Rh", 1.9, 4.531, 4.012], ["Rh", 0.0, 14.028, 4.239], ["Rh", 1.9, 7.172, 4.459], ["Rh", 0.0, 0.326, 4.683], ["Rh", 1.9, 9.832, 4.881], ["Rh", 0.0, 2.981, 5.108], ["Rh", 1.9, 12.487, 5.35], ["Rh", 0.0, 5.625, 5.564], ["Rh", 1.9, 15.128, 5.789], ["Rh", 0.0, 8.282, 5.985], ["Rh", 1.9, 1.433, 6.21], ["Rh", 0.0, 10.946, 6.401], ["Rh", 1.9, 4.083, 6.671], ["Rh", 0.0, 13.585, 6.909], ["Rh", 1.9, 6.726, 7.101], ["Rh", 0.0, 16.222, 7.339], ["Rh", 1.9, 9.398, 7.503], ["Rh", 0.0, 2.542, 7.738], ["Rh", 1.9, 12.053, 8.004], ["Rh", 0.0, 5.187, 8.238], ["Rh", 1.9, 14.666, 8.469], ["Rh", 0.0, 7.833, 8.632], ["Rh", 1.9, 0.984, 8.847], ["Rh", 0.0, 10.526, 9.012], ["Rh", 1.9, 3.661, 9.337], ["Rh", 0.0, 13.137, 9.617], ["Rh", 1.9, 6.276, 9.77], ["Rh", 0.0, 15.747, 10.006], ["Rh", 1.9, 8.946, 10.09], ["Rh", 0.0, 2.14, 10.33], ["Rh", 1.9, 11.613, 10.718], ["Rh", 0.0, 4.768, 10.952], ["Rh", 1.9, 14.15, 11.245], ["Rh", 0.0, 7.371, 11.284], ["Rh", 1.9, 0.54, 11.425], ["Rh", 0.0, 10.049, 11.503], ["Rh", 1.9, 3.296, 12.082], ["Rh", 1.9, 5.853, 12.577], ["Rh", 1.9, 8.553, 12.66], ["Rh", 0.0, 12.527, 12.717], ["Rh", 0.0, 15.35, 12.683], ["Rh", 0.0, 1.666, 12.775], ["Rh", 0.0, 9.839, 13.883], ["Rh", 0.0, 7.176, 13.976], ["Rh", 0.0, 4.353, 13.942], ["Rh", 1.9, 0.38, 13.998], ["Rh", 1.9, 14.026, 14.082], ["Rh", 1.9, 11.47, 14.576], ["Rh", 0.0, 1.876, 15.156], ["Rh", 1.9, 8.713, 15.233], ["Rh", 0.0, 15.544, 15.374], ["Rh", 1.9, 5.977, 15.414], ["Rh", 0.0, 12.941, 15.706], ["Rh", 1.9, 3.44, 15.941], ["Rh", 0.0, 10.313, 16.329], ["Rh", 1.9, 0.772, 16.568], ["Rh", 0.0, 7.574, 16.652], ["Rh", 1.9, 14.45, 16.888], ["Rh", 0.0, 4.963, 17.042], ["Rh", 1.9, 11.835, 17.321], ["Rh", 0.0, 2.352, 17.646], ["Rh", 1.9, 9.157, 17.811], ["Rh", 0.0, 16.007, 18.026], ["Rh", 1.9, 6.492, 18.19], ["Rh", 0.0, 13.36, 18.42], ["Rh", 1.9, 3.88, 18.654], ["Rh", 0.0, 10.716, 18.92], ["Rh", 1.9, 1.224, 19.156], ["Rh", 0.0, 8.049, 19.32], ["Rh", 1.9, 14.9, 19.558], ["Rh", 0.0, 5.411, 19.749], ["Rh", 1.9, 12.256, 19.988], ["Rh", 0.0, 2.773, 20.257], ["Rh", 1.9, 9.607, 20.449], ["Rh", 0.0, 0.108, 20.673], ["Rh", 1.9, 6.955, 20.869], ["Rh", 0.0, 13.799, 21.095], ["Rh", 1.9, 4.313, 21.308], ["Rh", 0.0, 11.154, 21.551], ["Rh", 1.9, 1.659, 21.777], ["Rh", 0.0, 8.499, 21.975], ["Rh", 1.9, 15.346, 22.199], ["Rh", 0.0, 5.854, 22.42], ["Rh", 1.9, 12.704, 22.646], ["Rh", 0.0, 3.21, 22.882], ["Rh", 1.9, 10.052, 23.092]], "upper_crystal": {"fills_the_heights_above_A": 23.197, "vectors_A": [[3.8006, 0.0, 0.0], [0.0, 16.3471, 0.0], [-1.9003, 6.8481, 0.2209]], "atoms_A": [["Rh", 1.9, 12.26, 19.994]]}}, "notes_on_the_results": {"doubts": ["In the transmission's longer slab r²SCAN leaves a force of 0.10 eV/Å on a relaxed atom."]}, "run_times": ["r²SCAN relaxation between two leads, in our DFT code (152 atoms): 590 s on 32 vCPUs (Intel Xeon).", "r²SCAN transmission in our DFT code (224 atoms): 197 s on one H100.", "PBEsol transmission in our DFT code (224 atoms): 174 s on one H100.", "LAK transmission in our DFT code (224 atoms): 251 s on one H100."]}